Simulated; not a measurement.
{"formula": "CaGe2O5", "space_group": "P-1", "property": "vacancy", "of": {"defect": "O vacancy", "site": ["O", "2i", 0.2597, 0.3571, 0.5812], "charge": 0}, "method": {"name": "r²SCAN supercell, relaxed in a fixed cell", "program": "dft", "known_error": "In 25 pure metals the vacancy's energy was 0.3 eV from the measured one on average and up to 1.1 eV off, and O's in twelve oxides 0.8 eV and up to 1.9; no alloy or metallic compound was checked, and of magnetic compounds only two oxides, whose O vacancies were 0.3 and 0.9 eV too high."}, "notes": ["It is in a supercell of 96 atoms that repeats every 11.0 Å.", "In the compound the chemical potential of O is at most its element's, and wherever it is lower, the vacancy costs less by as much.", "Only the neutral defect was calculated, though in a crystal with a gap a charged one may cost less.", "An element's sites are numbered in the order in which the structure lists them.", "The remaining notes are on the crystal's structure and ground state.", "The gap in r²SCAN is typically 20 to 30% too narrow, by our tests."], "values": {"formation_energy_with_its_atom_put_in_its_element_eV": 3.84, "the_same_with_no_atom_moved_eV": 4.69, "element_as": "O₂ molecules", "change_of_net_moment_muB": 0.0}, "structure": {"cell": {"a": 5.424, "b": 5.536, "c": 6.882, "alpha": 105.19, "beta": 101.96, "gamma": 106.73}, "sites": [["Ca", "2i", 0.3387, 0.6807, 0.2308], ["Ge", "1a", 0, 0, 0], ["Ge", "1b", 0, 0, 0.5], ["Ge", "2i", 0.3113, 0.6807, 0.7421], ["O", "2i", 0.068, 0.9299, 0.2459], ["O", "2i", 0.0787, 0.6851, 0.8849], ["O", "2i", 0.2597, 0.3571, 0.5812], ["O", "2i", 0.3, 0.8867, 0.589], ["O", "2i", 0.3777, 0.2346, 0.0656]], "relaxed_in": "r²SCAN", "starting_structure": "a measured one from the Crystallography Open Database"}, "ground_state": {"method": "r²SCAN", "program": "dft", "energy_above_hull_meV_per_atom": 0, "magnetic_order": "none"}, "notes_on_the_results": {"notes": ["Of the sites that DFT relaxed, the cheapest is O3.", "Relaxing moves the nearest atoms: 2 Ge by between 0.30 Å inwards and 0.21 Å outwards.", "The crystal's gap in r²SCAN is 3.47 eV, and the vacancy leaves 2.0 electrons in it, about 1.0 eV above the valence band.", "A learned potential (PET-OMat) gave DFT its first guesses, and found no other low minimum by pushing the atoms around this vacancy. From the undistorted crystal, DFT reached the same energy. Also relaxed: O5, 0.17 eV higher (its largest move is Ge's 0.30 Å and its highest filled level lies about 1.0 eV above the valence band); O4, 0.17 eV higher (its largest move is Ge's 0.30 Å and its highest filled level lies about 0.8 eV above the valence band); O2, 0.32 eV higher (its largest move is Ge's 0.34 Å and its highest filled level lies about 0.7 eV above the valence band); O1, 0.80 eV higher."]}, "run_times": {"this_property": ["The learned potential PET-OMat, relaxations of a supercell with a vacancy (95 atoms, 5 defect positions): 2.7 min on 16 vCPUs (AMD EPYC).", "r²SCAN relaxation in a fixed cell, 9 runs (8 k-points): from 38 s (95 atoms, 5 steps) to 71 s (95 atoms, 11 steps) on 16 vCPUs (AMD EPYC), summing to 8.4 min.", "r²SCAN single point, 23 runs: from 9 s (16 atoms, 162 k-points) to 1.7 min (95 atoms, 3×3×3 k-mesh) on 16 vCPUs (AMD EPYC), summing to 21 min.", "r²SCAN single point (16 atoms, 48 k-points): 15 s on 4 vCPUs (AMD EPYC).", "Together these used 8.5 vCPU-hours.", "Its runs, timed or not, include those on the perfect crystal, but not any shared ones behind its element's energy."]}}